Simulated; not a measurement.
{"formula": "Ru2ZnSi2", "space_group": "P4/mbm", "property": "relaxed structure and formation energy", "method": {"name": "r²SCAN", "program": "dft", "known_error": "On alloys and other crystals with few anions or none in our tests, it missed measured formation enthalpies by 0.05 eV per atom and volumes by 1.5% on average. Its competing phases and elements may have used any of our builds. Put on one zero, their energies agreed within 0.13 meV per atom in nine of ten, but about one magnetic run in fifty ended in another state."}, "notes": ["A learned potential took the relaxation's first steps, and DFT finished it. No distortion of lower symmetry was looked for, except any that an order of spins or orbitals brings, so the crystal may be unstable against one.", "The hull is built from a list of measured and predicted phases of these elements, in the same method. Most of those were relaxed by a learned potential and then loosely by DFT, which in a few left the potential's cell as it was.", "In our tests the cohesive energies of 22 transition metals missed by 0.4 eV per atom on average, and a compound carries its elements' errors in proportion.", "The states at the Fermi level are averaged over about 0.1 eV.", "The formation energy is relative to hcp Ru, hcp Zn and diamond Si.", "Our list of phases has no other structure of this formula, so none was compared."], "structure": {"cell": {"a": 6.855, "c": 2.882}, "sites": [["Ru", "4g", 0.1514, 0.6514, 0], ["Zn", "2a", 0, 0, 0], ["Si", "4h", 0.3566, 0.8566, 0.5]], "relaxed_in": "r²SCAN", "before_relaxation": {"source": "a calculated one from the Alexandria database", "space_group": "P4/mbm", "cell": {"a": 6.92, "c": 2.901}, "sites": [["Ru", "4g", 0.1508, 0.6508, 0], ["Zn", "2a", 0, 0, 0], ["Si", "4h", 0.3554, 0.8554, 0.5]]}}, "values": {"formation_energy_eV_per_atom": -0.428, "energy_above_hull_meV_per_atom": 109, "cohesive_energy_eV_per_atom": 5.11, "band_gap_eV": 0.0, "states_at_fermi_level_per_eV_per_atom": 0.36, "unenhanced_sommerfeld_coefficient_mJ_per_K2_per_mol_of_atoms": 0.85, "density_g_per_cm3": 7.94, "volume_Å3_per_atom": 13.54, "magnetic_order": "none", "dimensions_of_bonding": 3, "is_polar": false, "nearest_neighbours_Å": {"Ru–Si": 2.46, "Ru–Zn": 2.61}, "neighbours": {"Ru": "6 Si (2 at 2.46 and 4 at 2.48 Å), 2 Zn at 2.61 Å and 3 Ru (2 at 2.88 and 1 at 2.94 Å)", "Zn": "4 Ru at 2.61 Å, 2 Zn at 2.88 Å and 8 Si at 3.00 Å", "Si": "6 Ru (2 at 2.46 and 4 at 2.48 Å), 3 Si (1 at 2.78 and 2 at 2.88 Å) and 4 Zn at 3.00 Å"}, "lowest_mixture_of_other_formulas": [{"formula": "RuSi", "space_group": "P2_13", "share_of_atoms": 0.6, "formation_energy_eV_per_atom": -0.66, "structure_is_from": "the Materials Project"}, {"formula": "RuZn6", "space_group": "Fm-3m", "share_of_atoms": 0.233, "formation_energy_eV_per_atom": -0.162, "structure_is_from": "OQMD"}, {"formula": "Ru2Si3", "space_group": "Pbcn", "share_of_atoms": 0.167, "formation_energy_eV_per_atom": -0.623, "structure_is_from": "the Materials Project"}], "energy_above_that_mixture_meV_per_atom": 109}, "notes_on_the_results": {"notes": ["No lower state came from starting with parallel or opposed spins."]}, "run_times": {"relaxation_and_ground_state": ["The learned potential PET-MAD, first guess at the structure, which DFT may not use (10 atoms): 9 s on 4 vCPUs (AMD EPYC).", "r²SCAN single point, 10 runs (10 atoms): from 9 s (224 k-points, light settings) to 26 s (224 k-points, spin-polarised, light settings) on 4 vCPUs (Intel Xeon), summing to 2.7 min.", "r²SCAN single point, 3 runs (20 atoms, spin-polarised, light settings): from 10 s to 11 s (both of those: 150 k-points) on 16 vCPUs (Intel Xeon), summing to 31 s.", "r²SCAN relaxation (10 atoms, 288 k-points, 5 steps): 19 s on 4 vCPUs (Intel Xeon).", "r²SCAN single point with band energies (10 atoms, 350 k-points, bands at 178 k-points): 5 s on 16 vCPUs (AMD EPYC).", "Together these used 22 vCPU-minutes."]}}